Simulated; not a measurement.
{"formula": "InSnSe2", "space_group": "I4mm", "property": "relaxed structure and formation energy", "method": {"name": "r²SCAN+rVV10", "program": "dft"}, "notes": ["A learned potential took the relaxation's first steps, and DFT finished it. No distortion of lower symmetry was looked for, except any that an order of spins or orbitals brings, so the crystal may be unstable against one.", "The values with spin–orbit coupling rest on a further run, with no atom moved. All the others leave it out.", "The hull is built from a list of measured and predicted phases of these elements, in the same method. Most of those were relaxed by a learned potential and then loosely by DFT, which in a few left the potential's cell as it was.", "The states at the Fermi level are averaged over about 0.1 eV.", "A label such as Se1 counts that element's sites, in the structure's order.", "The formation energy is relative to fcc In, grey Sn and trigonal Se.", "Our list of phases has no other structure of this formula, so none was compared."], "values": {"formation_energy_eV_per_atom": -0.481, "energy_above_hull_meV_per_atom": 86, "cohesive_energy_eV_per_atom": 3.36, "band_gap_eV": 0.0, "states_at_fermi_level_per_eV_per_atom": 0.29, "unenhanced_sommerfeld_coefficient_mJ_per_K2_per_mol_of_atoms": 0.67, "density_g_per_cm3": 6.32, "volume_Å3_per_atom": 25.73, "magnetic_order": "none", "formation_energy_with_spin_orbit_eV_per_atom": -0.475, "band_gap_with_spin_orbit_eV": 0.0, "states_at_fermi_level_with_spin_orbit_per_eV_per_atom": 0.29, "dimensions_of_bonding": 3, "is_polar": true, "nearest_neighbours_Å": {"In–Se": 2.79, "Sn–Se": 2.81}, "neighbours": {"In": "5 Se (1 at 2.79 and 4 at 2.91 Å) and 1 Sn at 3.08 Å", "Sn": "5 Se (1 at 2.81 and 4 at 2.91 Å) and 1 In at 3.08 Å", "Se1": "1 Sn at 2.81 Å and 4 In at 2.91 Å", "Se2": "1 In at 2.79 Å and 4 Sn at 2.91 Å"}, "lowest_mixture_of_other_formulas": [{"formula": "InSe", "space_group": "R3m", "share_of_atoms": 0.5, "formation_energy_eV_per_atom": -0.654, "structure_is_from": "the Materials Project"}, {"formula": "SnSe", "space_group": "Pnma", "share_of_atoms": 0.5, "formation_energy_eV_per_atom": -0.478, "structure_is_from": "the Materials Project"}], "energy_above_that_mixture_meV_per_atom": 86}, "structure": {"cell": {"a": 4.103, "c": 12.224}, "sites": [["In", "2a", 0, 0, 0], ["Sn", "2a", 0, 0, 0.2518], ["Se", "2a", 0, 0, 0.4815], ["Se", "2a", 0, 0, 0.7721]], "relaxed_in": "r²SCAN+rVV10", "before_relaxation": {"source": "a calculated one from the Alexandria database", "space_group": "I4mm", "cell": {"a": 4.185, "c": 12.328}, "sites": [["In", "2a", 0, 0, 0], ["Sn", "2a", 0, 0, 0.2589], ["Se", "2a", 0, 0, 0.4872], ["Se", "2a", 0, 0, 0.7722]]}}, "notes_on_the_results": {"notes": ["Through its 5 Se, In shares edges with 4 In and 4 Sn, and corners with 4 In (In–Se–In 171°). Through its 5 Se, Sn shares edges with 4 In and 4 Sn, and corners with 4 Sn (Sn–Se–Sn 170°).", "No moments survive from a start with parallel spins."], "on_the_method": {"known_error": "On compounds with a large volume per atom in our tests, it missed measured formation enthalpies by 0.06 eV per atom and volumes by 1.7% on average. Its competing phases and elements may have used any of our builds. Put on one zero, their energies agreed within 0.13 meV per atom in nine of ten, but about one magnetic run in fifty ended in another state."}}, "run_times": {"relaxation_and_ground_state": ["The learned potential PET-MAD, first guess at the structure, which DFT may not use (4 atoms): 9 s on 4 vCPUs (Intel Xeon).", "r²SCAN+rVV10 single point, 3 runs (4 atoms): from 6 s (288 k-points, light settings) to 11 s (100 k-points, spin-polarised) on 4 vCPUs (Intel Xeon), summing to 26 s.", "r²SCAN+rVV10 relaxation (4 atoms, 400 k-points, 7 steps): 17 s on 4 vCPUs (Intel Xeon).", "r²SCAN+rVV10 relaxation (4 atoms, 2,048 k-points, 5 steps): 7 s on 16 vCPUs (AMD EPYC).", "r²SCAN+rVV10 single point with band energies (4 atoms, 512 k-points, bands at 187 k-points): 16 s on 4 vCPUs (Intel Xeon).", "r²SCAN+rVV10 single point with density of states (4 atoms, 1,728 k-points): 35 s on 4 vCPUs (Intel Xeon).", "r²SCAN+rVV10+SOC single point with density of states (4 atoms, 1,728 k-points): 31 s on 16 vCPUs (Intel Xeon).", "Together these used 17 vCPU-minutes."]}}